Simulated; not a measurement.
{"formula": "BaAg4Ge2", "space_group": "Cmmm", "property": "orbital make-up of the electronic states", "method": {"name": "r²SCAN, with Löwdin's projections of the states", "program": "our DFT code", "known_error": "In our tests on 61 crystals, our DFT code and VASP agreed within 0.05 eV on a centre and 1 point on a share nine times in ten, but another choice of orbitals often changes a share by 10 to 60% of itself, and typically moves a centre by 0.1 eV, or by 0.3 for an early metal's d and 0.7 for a metal's p."}, "notes": ["Our DFT code projects the states on free atoms' orbitals, made orthogonal by Löwdin's method, and our own script averages over energy, so counts and shares are approximate.", "A shell's centre is the mean energy of the middle 80% of its filled states, over all its element's atoms, and its marks are the means around their 10% and 90% points. Its count includes its share of the bonds, so a formally empty shell has one too.", "Energies are from the Fermi level, and states are counted down to −12 eV, or −17 for Ba 5p, Ge 4s and Ge 4p. A shell may have gaps between its marks, so its centre is a mean and needn't be a level. Weight in a distant band can pull a mark far out, and the centre too.", "Densities of states are of both spins, and are converged to about 5%, except beside narrow peaks and in dips. Those at the Fermi level are averaged over about 0.1 eV, so beside a steep edge they take in its tail.", "The rest of the states lies in shells that aren't named, such as most elements' outer s, or in no orbital, as between the atoms. Most metals' empty p shells aren't projected on, so their neighbours' counts and shares take in part of that weight.", "The empty d shell of Ba is projected on for the shares, and not for the counts.", "The d shell of Ba is wide enough to take in part of the neighbours' states, so its weight at the Fermi level can be too high.", "These states are calculated without spin–orbit coupling, which would split Ba 5p."], "structure": {"cell": {"a": 4.595, "b": 14.159, "c": 4.625}, "sites": [["Ba", "2a", 0, 0, 0], ["Ag", "4i", 0, 0.3121, 0], ["Ag", "4j", 0, 0.1881, 0.5], ["Ge", "4j", 0, 0.4085, 0.5]], "relaxed_in": "r²SCAN", "starting_structure": "a calculated one from the Alexandria database"}, "values": {"filled_shells": {"Ba 5p": {"electrons_per_atom": 6.0, "centre_eV": -13.45, "lower_mark_eV": -13.6, "upper_mark_eV": -12.5}, "Ag 4d": {"electrons_per_atom": 9.8, "centre_eV": -4.88, "lower_mark_eV": -5.9, "upper_mark_eV": -3.8}, "Ge 4s": {"electrons_per_atom": 1.6, "centre_eV": -8.46, "lower_mark_eV": -10.0, "upper_mark_eV": -2.8}, "Ge 4p": {"electrons_per_atom": 3.4, "centre_eV": -2.66, "lower_mark_eV": -6.5, "upper_mark_eV": -0.6}}, "states_at_the_fermi_level_per_eV_per_atom": 0.37, "mean_states_per_eV_per_atom_in_ranges_from_the_fermi_level": {"−1.5 to 0 eV": 0.39, "−0.3 to 0 eV": 0.39, "0 to 0.3 eV": 0.36, "0 to 1.5 eV": 0.3}, "shares_at_the_fermi_level_percent": {"Ge 4p": 41, "Ba 5d": 19, "Ag 4d": 8, "Ge 4s": 5, "the rest": 27}, "states_at_the_fermi_level_per_eV_per_atom_of_its_element": {"Ba 5d": 0.48, "Ag 4d": 0.055, "Ge 4s": 0.061, "Ge 4p": 0.54}}, "ground_state": {"method": "r²SCAN", "program": "our DFT code", "energy_above_hull_meV_per_atom": 51, "magnetic_order": "none"}, "notes_on_the_results": {"notes": ["Within 1.5 eV of the Fermi level the density of states, per eV and atom and averaged over about 0.1 eV, is highest (0.46) at the lower end of that range. Within 1.5 eV of the Fermi level it is lowest (0.27) at the upper end of that range."]}, "run_times": {"this_property": ["Our DFT code, r²SCAN single point with density of states, 2 runs (7 atoms, 8×8×8 k-mesh, 3,150-point k-mesh for the density of states): 29 to 30 s each on 16 vCPUs (AMD EPYC).", "Of these, the runs added for the analysis of the shells (methods run: r²SCAN) used 7.7 vCPU-minutes.", "Of these, the runs added for the analysis of the Fermi level (methods run: r²SCAN) used 8.0 vCPU-minutes.", "A calculation may also rest on runs that weren't added for it."]}}